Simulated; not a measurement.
{"formula": "Sb8Se3", "space_group": "R-3m", "property": "band gap", "method": {"name": "HSE06, without phonons or spin–orbit coupling, but for the values that name the coupling", "program": "dft", "known_error": "In our tests HSE06 closed several narrow gaps, of up to 0.3 eV, and an optical one of 0.75 eV. A zero can also be false where the real crystal has a lower symmetry."}, "notes": ["The calculation keeps the crystal's symmetry, so it could miss a gap that needs orbitals or charges to order, or atoms to pair."], "caution": "The crystal's structure or ground state is in some doubt; see the notes after the results.", "structure": {"cell": {"a": 4.208, "c": 62.908}, "sites": [["Sb", "6c", 0, 0, 0.0906], ["Sb", "6c", 0, 0, 0.179], ["Sb", "6c", 0, 0, 0.3614], ["Sb", "6c", 0, 0, 0.4488], ["Se", "3a", 0, 0, 0], ["Se", "6c", 0, 0, 0.2819]], "relaxed_in": "r²SCAN+rVV10", "starting_structure": "a calculated one from the Alexandria database"}, "values": {"band_gap_eV": 0.0, "band_gap_with_spin_orbit_eV": 0.0}, "ground_state": {"method": "r²SCAN+rVV10", "program": "dft", "energy_above_hull_meV_per_atom": 19, "band_gap_eV": 0.0, "band_gap_with_spin_orbit_eV": 0.0, "magnetic_order": "none"}, "notes_on_the_results": {"notes": ["The bands touch, cross or nearly do, so any gap is under 0.05 eV.", "The band edges aren't followed once the gap has closed, so how far the bands overlap or have crossed is unknown.", "When HSE06 is made self-consistent with spin–orbit coupling, any gap is still under 0.05 eV.", "The remaining notes are on the crystal's structure and ground state.", "The ground state's bands, in r²SCAN+rVV10, touch or overlap only slightly, and that functional can close a real gap."]}, "run_times": {"this_property": ["HSE06 single point with band energies (11 atoms, 49 k-points, bands at 13 k-points): 73 s on 16 vCPUs (Intel Xeon Platinum 8488C).", "HSE06+SOC single point with band energies (11 atoms, 49 k-points, bands at 5 k-points): 4.3 min on 32 vCPUs (Intel Xeon).", "Together these used 2.6 vCPU-hours."]}}